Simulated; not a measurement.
{"formula": "Ni2ZrSn", "space_group": "Fm-3m", "property": "sound speeds, the Debye temperature, and rough estimates of the thermal conductivity", "method": {"name": "Christoffel's equation for sound, starting from the crystal as relaxed in LAK", "program": "VASP 6.6.1", "run_in": "LAK", "by_quantity": ["Debye temperature, longitudinal speed of sound, transverse speed of sound: LAK, from the elastic constants"], "in_general": "The elastic constants, from strained cells in the ground state's own method, give the speeds and the Debye temperature. Cahill's model gives the conductivity of a glass, and Slack's formula a rough one for the crystal, with no scattering calculated and the anharmonicity guessed from Poisson's ratio. In our test on 51 measured crystals, with r²SCAN's elastic constants, Slack's was typically off by a factor of 2.6, either way. The ground state's own program gives the stresses. Our own scripts fit the elastic constants to them, and apply the published formulas."}, "structure": {"cell": {"a": 6.359}, "sites": [["Ni", "8c", 0.25, 0.25, 0.25], ["Zr", "4a", 0, 0, 0], ["Sn", "4b", 0.5, 0.5, 0.5]], "relaxed_in": "LAK", "starting_structure": "a measured one from the Crystallography Open Database"}, "values": {"longitudinal_sound_speed_of_a_polycrystal_in_km/s": 5.06, "shear_sound_speed_of_a_polycrystal_in_km/s": 2.44, "Debye_mean_of_the_sound_speeds_in_km/s": 2.7, "highest_sound_speed_in_any_direction_in_km/s": 5.47, "lowest_sound_speed_in_any_direction_in_km/s": 1.76, "acoustic_impedance_of_a_polycrystal_in_MRayl": 42.7, "Debye_temperature_from_the_elastic_constants_in_K": 318, "least_lattice_thermal_conductivity_at_300_K_by_Cahill's_model_in_W/(m_K)": 0.79, "lattice_thermal_conductivity_at_300_K_by_Slack's_formula_in_W/(m_K)": null}, "notes_on_the_results": {"notes": ["Sound, from the elastic constants by VASP's LAK: in a polycrystal 5.06 km/s lengthwise and 2.44 in shear, from a bulk modulus of 149 GPa, a shear modulus of 50.4 GPa and a density of 8.46 g/cm³. Its acoustic impedance is 42.7 MRayl.", "The three waves' speeds in km/s are 4.66, 3.03 and 3.03 along a. Over all directions they range from 1.76 to 5.47.", "Debye temperature: 318 K, from a mean speed of 2.70 km/s, which is over the single crystal's directions and weights the slowest waves most.", "Cahill's model gives 0.79 W/(m K) at 300 K for the conductivity that its lattice would have as a glass, which is roughly the least that it could have.", "In LAK it is a metal, whose electrons carry and scatter heat, so Slack's estimate is left out."]}, "run_times": {"this_calculation": ["The learned potential PET-OMat, finite-difference Hessian to precondition DFT's relaxation, 2 runs (4 atoms): 9 s each on 4 vCPUs (Intel Xeon).", "VASP, LAK relaxation in a fixed cell for the elastic constants, 2 runs (4 atoms, 17×17×17 k-mesh): 9.3 min (3 steps) and 29 min (7 steps) on 32 vCPUs (AMD EPYC).", "Together these used 21 vCPU-hours."]}}